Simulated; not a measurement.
{"property": "adsorption energy", "adsorbate": "SiH3", "adsorbate_name": "silyl radical", "adsorbate_formula": "H3Si", "surface": "bare Rh(111)", "series": ["Adsorption of SiHx on bare Rh(111), changing the number of H", "Adsorption of SiH3 on the close-packed faces of bare metals, changing the metal"], "definition": "The energy of the slab with one adsorbate, less those of the relaxed clean slab and the free adsorbate, so that a negative one means binding. It has no zero-point, thermal or spin–orbit term.", "method": "Plane-wave PAW DFT, with a dipole correction and Gaussian smearing of 0.2 eV, extrapolated to none. r²SCAN+rVV10 relaxed the slabs at a cutoff of 570 eV with a shifted 2×2 mesh, and their energies are single points with a Γ-centred 3×3 mesh. rev-vdW-DF2, vdW-DF2 and RPBE each relaxed the lowest structure and its references again, with no search of its own (so a looser form may be lower in it) and with the slab scaled to its own lattice, at 510 eV (570 for vdW-DF2). The free adsorbate is in a box, at Γ with 0.01 eV of smearing. The DFT code's cutoffs are the middle of a smooth edge, and its single points have its search for lower electronic states. The slab's runs have no spin, though r²SCAN+rVV10 would lower the clean one's free energy at this smearing by 0.10 eV by making it magnetic, which is probably an artefact.", "slab": "The slab was cut from the bulk crystal, with 4 atomic layers. The lowest 2 are held at the bulk's places. Its cell has 64 Rh, and one adsorbate on one side, which is 1.01 per nm².", "search": "The learned potential PET-MAD with D3 and another learned potential proposed poses from 208 starts and 48 further moves. DFT took a few steps in 8 trials, and went on to relax 4. The search was for the whole molecule, and didn't look for its reactions, whose products may lie much lower. Starts were put in contact, so a barrier may lie between the gas and a structure here.", "known_errors": "Against 21 measured energies of atoms, CH₃, CO and NO on late transition metals, most at a higher coverage than ours, r²SCAN+rVV10 failed our check. It missed them by 0.55 eV on average (23% of their mean), always binding too strongly, and changes between like cases by 0.14 eV (38%). The other methods' errors in the energies were 20% in rev-vdW-DF2, 8% in vdW-DF2 and 8% in RPBE. For CO and NO alone r²SCAN+rVV10's error was 51%, and it put CO on another site on 4 of 5 metals where it is measured on top. None of those adsorbates had Si. Against the RPA on its own structures, on Cu, Ru, Mo and TiN, r²SCAN+rVV10 bound molecules more strongly by 0.42 eV on average (44%, in 38 cases), and atoms and radicals by 0.45 eV (12%, in 17). rev-vdW-DF2 did so by 21% and 13%. In 70 random cases, two searches that were at least as thorough as this one differed by over 0.05 eV in five (by up to 1.2 eV, or about 50%), and in a sixth only one of them found a minimum with the molecule whole. So a lower structure is missed in a few per cent or more. In 25 cases, 1.3 to 2 times the area moved the energy by 0.02 eV on average (1%), and 0.19 at most. On ten metallic faces two more held layers moved CO's and O's energies by 0.06 eV on average (2%), and by 0.13 at most.", "outcome": "No start stayed whole when DFT relaxed it, even one that began with no bond to the surface, so there is no value for the whole adsorbate. The rest is for the lowest product of those starts or of the same at other sites, which needn't be the lowest that there is.", "energy_of_that_product_eV": {"r²SCAN+rVV10": -4.91, "rev-vdW-DF2": -4.6, "vdW-DF2": -3.26, "RPBE": -3.85}, "agreement": "The 4 functionals agree on the sign. They span 1.65 eV, or 34% of r²SCAN+rVV10's value.", "in_r²SCAN+rVV10": {"geometry": {"about": "A bond here is a distance within 0.4 Å of the sum of two covalent radii, or 0.3 Å with H.", "binding": "It is split into SiH (bonded to the surface's Rh) and 2 × H (bonded to the surface's Rh). Within the adsorbate 2 Si–H bonds opened.", "bonds_to_the_surface": {"adsorbate Si (which had bonds to 3 H) to surface Rh": {"ang": [2.28, 2.28, 2.28], "bond_index_ICOBI": [0.66, 0.66, 0.66]}, "adsorbate H (which had bonds to 1 Si) to surface Rh": {"ang": [1.79, 1.79, 1.87, 1.88, 1.88, 1.88], "bond_index_ICOBI": [0.27, 0.27, 0.21, 0.21, 0.22, 0.22]}}, "height_of_its_lowest_Si_over_the_outermost_Rh_ang": 1.69, "its_most_changed_bonds_free_and_adsorbed_ang": {"Si–H": [[1.482, 1.492]]}, "largest_move_in_the_slab_but_for_H_ang": {"Rh": 0.11}, "shortest_distance_to_its_periodic_images_ang": 5.34}, "rVV10's_term_within_the_whole_eV": -0.3, "bader_charges_e": {"net_on_the_adsorbate's_atoms": 0.74, "at_its_closest_bonds_before_and_after": {"adsorbate Si (which had bonds to 3 H)": [2.07, 1.75], "adsorbate H (which had bonds to 1 Si)": [-0.69, -0.18], "surface Rh": [-0.06, -0.4]}}, "dipole_of_the_free_adsorbate_debye": 0.02, "work_function_clean_and_covered_eV": [5.23, 5.07], "d_band_centre_of_the_clean_site_from_the_fermi_level_eV": {"Rh": -1.91}, "moments_muB": {"free_adsorbate": 1.0, "clean_slab": 0.0, "slab_with_the_adsorbate": 0.0, "of_which_on_the_adsorbate_by_hirshfeld": 0.0}, "other_relaxed_structures": [{"binding": "It is split into SiH (bonded to the surface's Rh) and 2 × H (bonded to the surface's Rh). Within the adsorbate 2 Si–H bonds opened.", "energy_from_the_same_zero_eV": -4.78}], "structure": {"about": "In Å, from the slab's nearest atom, with z along the outward normal.", "cell_ang": [[10.714, 0.0, 0.0], [-5.357, 9.279, 0.0], [0.0, 0.0, 23.0]], "adsorbate": ["Si 1.43 0.76 1.61", "H 1.43 0.76 3.10", "H 1.37 3.90 0.94", "H -1.32 -0.76 0.94"], "nearest_atoms_of_the_slab": ["Rh 0.00 0.00 0.00", "Rh 1.38 2.38 0.00", "Rh -2.68 0.04 -0.07", "Rh 0.00 4.69 -0.07", "Rh -1.31 -2.33 -0.08", "Rh 2.74 4.68 -0.08", "Rh 2.79 -0.02 -0.04", "Rh -4.00 -2.29 -0.10", "Rh -1.35 2.36 -0.10", "Rh 1.39 -2.33 -0.09", "Rh 4.08 2.34 -0.10", "Rh -2.64 -1.53 -2.25", "Rh 1.38 5.43 -2.25", "Rh -1.29 0.79 -2.25", "Rh 0.04 -1.52 -2.24", "Rh 0.04 3.10 -2.25", "Rh 2.71 3.10 -2.24", "Rh 1.37 0.80 -2.23"]}}, "as_the_other_functionals_relaxed_it": {"rev-vdW-DF2": {"lattice_longer_by_percent": 0.6, "bond_from_its_Si_to_Rh_ang": 2.29}, "vdW-DF2": {"lattice_longer_by_percent": 4.3, "bond_from_its_Si_to_Rh_ang": 2.33}, "RPBE": {"lattice_longer_by_percent": 1.7, "bond_from_its_Si_to_Rh_ang": 2.31}}, "orbital_levels_from_the_vacuum_eV": {"about": "An empty level within 1.2 eV of the vacuum is left out.", "r²SCAN+rVV10": {"free_adsorbate": {"highest_filled": -5.62, "lowest_empty": -2.9}}}, "runs_below": "They are those on the slab with its adsorbate, and any that ran out of memory. The references' had like inputs, and are left out with their warnings. The first steps were stopped after six on purpose, which the DFT code can call a failure.", "run_times": ["relaxations with a learned potential, and not DFT (68 atoms): 26 s on one shared H100.", "search for poses with the learned potential PET-MAD-S 1.6.0 and D3 (68 atoms): 504 s on 16 vCPUs (Intel Xeon).", "r²SCAN+rVV10 first steps from several poses in the DFT code, 3 runs (68 atoms): 125 to 1,506 s each on 8 vCPUs (AMD EPYC, Intel Xeon).", "r²SCAN+rVV10 relaxation, 4 runs (68 atoms): 131 to 2,637 s each on 8 vCPUs (AMD EPYC, Intel Xeon).", "r²SCAN+rVV10 single point, 2 runs (68 atoms): 452 to 964 s each on 8 vCPUs (Intel Xeon).", "rev-vdW-DF2 relaxation (68 atoms): 240 s on 8 vCPUs (Intel Xeon).", "rev-vdW-DF2 single point (68 atoms): 54 s on 8 vCPUs (AMD EPYC).", "vdW-DF2 relaxation (68 atoms): 126 s on 8 vCPUs (Intel Xeon).", "vdW-DF2 single point (68 atoms): 159 s on 8 vCPUs (Intel Xeon).", "RPBE relaxation (68 atoms): 53 s on 8 vCPUs (AMD EPYC).", "RPBE single point (68 atoms): 121 s on 8 vCPUs (Intel Xeon)."]}